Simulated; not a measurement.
{"material": "amorphous Ta₃₈Al₃₁Hf₃₁ oxide", "nominal_atomic_percent": {"Al": 10.21, "Hf": 10.21, "O": 67.05, "Ta": 12.52}, "how_its_cells_were_made": "The learned potential PET-MAD-S 1.6 cooled 6 melts of about 97 atoms (starting temperature 3800 to 4400 K) at 84 to 97 K/ps, with its pressure corrected to DFT's, to 45% of their starting temperature, and then to 300 K in a few ps. VASP, in r²SCAN+rVV10 without spin, then relaxed each glass's atoms and volume at 0 K. Springs kept the hot anions from pairing. So fast a quench leaves more disorder than a real glass has, and the composition may really crystallise or unmix.", "cells": 6, "density": {"method": "The volume that VASP's r²SCAN+rVV10 gave after the learned potential's quench.", "known_error": "It was 4% from the measured density (root mean square) in 45 oxide glasses and dense films.", "g_per_cm3": 7.1}, "thermal_conductivity": {"method": "Calculated by the harmonic theory of Allen and Feldman, in r²SCAN+rVV10 without spin, by our plane-wave PAW DFT code. That relaxed each cell's atoms again at its volume, to 0.003 eV/Å, and found its force constants by perturbation theory, at 500 eV and Γ. They were interpolated to 4×4×4 wavevectors, with the long-ranged forces of the Born charges. A mode's diffusivity sums its couplings to the others by the heat flux, and we gave that sum's delta function a Gaussian's standard deviation of 1.2 to 1.3 meV, which is four spacings of the lower half of the modes. The modes have Bose–Einstein statistics, and the structure is frozen at every temperature. Anharmonicity, the long free paths of sound waves, any electrons' heat and a film's interfaces are left out.", "known_error": "It usually reads low, and it failed its check on films. For about 55 bulk oxide glasses at room temperature, it gave a median 0.8 of the measured value, and 0.65 to 1.1 for eight in ten. About a quarter of those were measured as diffusivities, which we multiplied by our own heat capacities. For 19 oxide and nitride films the median was 0.8 too, but that range was 0.5 to 1.6, and it predicted the changes between one laboratory's films no better than assuming none. In–Zn and In–Ga–Zn oxides read 0.45 to 0.75, and no oxide of Hf or Zr could be checked. Other temperatures are nearly unchecked, and the cold values can be much lower still, as Si₃N₄'s was at 100 K.", "numerical_tests": "In tests on three to fourteen oxide cells each, other k-points, a higher cutoff or HSE06 moved the value at 300 K by under 2%. Twice the atoms moved Al₂O₃'s by 2%, and SiO₂'s by −1 ± 8%. VASP's force constants, with our own sum, agreed within 3% in two cells.", "at_300_k_w_per_m_k": 0.74, "its_standard_error_over_the_cells": 0.02, "by_cell_at_300_k_w_per_m_k": {"1": 0.74, "2": 0.801, "3": 0.752, "4": 0.751, "5": 0.667, "6": 0.731}, "thermal_diffusivity_at_300_k_mm2_per_s": 0.317, "by_temperature_w_per_m_k": {"100 K": 0.351, "150 K": 0.491, "200 K": 0.598, "250 K": 0.68, "300 K": 0.74, "400 K": 0.821, "500 K": 0.868, "600 K": 0.897}}, "minimum_thermal_conductivity": {"method": "Cahill and Pohl's formula, for comparison, with the speeds of sound from Voigt's averages of VASP's r²SCAN+rVV10 elastic constants. For those a learned potential proposed how the ions follow a strain.", "known_error": "For about 75 oxides and nitrides, the value at 300 K was a median 1.0 times the measured one, and 0.7 to 1.6 for eight in ten. Such cells' Young's moduli average about a fifth under the measured ones, so the speeds are probably a tenth low.", "longitudinal_and_transverse_speeds_km_per_s": [4.69, 2.48], "at_300_k_w_per_m_k": 0.89, "at_high_temperature_w_per_m_k": 0.98}, "thermodynamics": {"method": "Our harmonic sums over the same r²SCAN+rVV10 modes of our DFT code, at constant volume.", "known_error": "They weren't checked against measurements. They leave out anharmonicity, expansion, the glass transition and the configurational entropy.", "heat_capacity_j_per_g_k": {"100 K": 0.133, "150 K": 0.2, "200 K": 0.254, "250 K": 0.296, "300 K": 0.329, "400 K": 0.372, "500 K": 0.398, "600 K": 0.414}, "vibrational_entropy_at_300_k_j_per_k_and_mole_of_atoms": 18.6, "zero_point_energy_mev_per_atom": 75.7}, "vibrations": {"method": "Our sums over the same harmonic r²SCAN+rVV10 modes and Allen–Feldman diffusivities of our DFT code, with the cells pooled. A participation ratio is 1 where all atoms share a mode's energy equally.", "known_error": "They weren't checked against measurements. In four cells of various glasses, VASP's wavenumbers agreed within about 5 cm⁻¹ (root mean square). So small a cell describes the lowest band poorly, and overstates a localised mode's participation ratio.", "columns": ["per cent of the modes", "their mean diffusivity in mm²/s", "per cent of the conductivity at 300 K", "their mean participation ratio at Γ", "per cent of the infrared intensity at Γ, by the Born charges of every cell"], "by_wavenumber_per_cm": {"0 to 100": [9.0, 0.515, 20.1, 0.22, 0.6], "100 to 200": [16.6, 0.329, 23.0, 0.3, 3.1], "200 to 300": [15.1, 0.299, 17.6, 0.38, 10.2], "300 to 400": [13.5, 0.301, 14.2, 0.38, 13.8], "400 to 500": [12.1, 0.249, 9.2, 0.31, 15.5], "500 to 600": [10.4, 0.23, 6.1, 0.27, 18.5], "600 to 700": [7.6, 0.267, 4.2, 0.23, 14.5], "700 to 800": [6.8, 0.285, 3.2, 0.22, 11.5], "800 to 900": [5.1, 0.289, 1.9, 0.18, 7.1], "900 to 1000": [3.1, 0.147, 0.4, 0.08, 4.2], "1000 to 1100": [0.7, 0.067, 0.0, 0.03, 1.0]}}, "dielectric_response": {"method": "Perturbation theory in r²SCAN+rVV10 by our DFT code, on a shifted 2×2×2 mesh, with the ions' part from the harmonic modes at Γ. One soft mode can dominate that part in a cell, so these are medians over every cell.", "known_error": "These weren't themselves checked against measurements. In 356 oxide cells both constants were a median 2% above those of a method in VASP, whose static constant erred by about 25% against measured oxides. That one was 1.6 to 1.8 times too high for five of nine films with much La or Zr, and only 0.4 to 0.6 of the four highest measured constants, those of Nb₂O₅, SrTa₂O₆, LaLuO₃ and a bismuth borate.", "electronic_dielectric_constant": 3.84, "static_dielectric_constant": 14.2, "mean_born_charges_e": {"Al": 3.14, "Hf": 4.96, "O": -2.28, "Ta": 5.62}}, "run_times": ["r²SCAN+rVV10 relaxation, perturbation theory with a field and Allen–Feldman sums in our DFT code, 6 runs (97 to 98 atoms): 541 to 617 s each on 16 vCPUs (AMD EPYC)."]}